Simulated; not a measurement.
{"formula": "LaNI", "space_group": "C2/m", "property": "refractive index and optical absorption", "method": {"name": "r²SCAN+rVV10 by independent particles, moved to HSE06's gap, without excitons, local fields, phonons or spin–orbit coupling", "program": "dft", "known_error": "In our tests on 54 crystals with direct gaps over 1.2 eV, it missed the refractive index measured below the gap by 3% on average, while Abbe numbers were about a quarter too high, and absorption near the edge was often only half the measured."}, "notes": ["Local fields would lower the index and the absorption most for light polarised perpendicular to its layers. In our tests on four layered semiconductors, that index less the one within the layers was 0.2 to 0.6 too high, so a large birefringence may be half the real one, and a small one many times too small or of the wrong sign. If p, d or f levels of I form a band edge, spin–orbit coupling mixes them, which can brighten a weak or forbidden transition, though not one that parity forbids, and can shrink the spread between polarisations. r²SCAN+rVV10 misplaces the f levels of La, so the transitions from or to them are unreliable.", "The onsets share the error of HSE06's gap. In our tests on 150 semiconductors to which it gave 1 to 4 eV, HSE06 missed the measured gap by 0.3 eV on average, and was up to about 1 eV too narrow in ionic ones.", "Coordinates of k are in the reciprocal axes of the conventional cell."], "caution": "The crystal's structure or ground state is in some doubt; see the notes after the results.", "values": {"refractive_index_at_long_wavelengths": 2.51, "electronic_permittivity": 6.3, "refractive_index_at_589_nm": 2.74, "refractive_index_at_589_nm_by_polarisation": {"perpendicular to the ab plane": 2.53, "along a": 2.79, "along b": 2.92}, "birefringence_at_long_wavelengths": 0.228, "birefringence_at_589_nm": 0.386, "abbe_number": null, "onset_of_direct_absorption_at_1_per_μm_eV": 1.77, "onset_above_band_gap_eV": 0.49, "onset_of_direct_absorption_at_10_per_μm_eV": 2.83, "direct_absorption_at_589_nm_per_μm": 6.3, "efficiency_of_an_ideal_solar_cell_0.5_μm_thick_by_direct_absorption_percent": 21.4}, "structure": {"cell": {"a": 7.642, "b": 3.951, "c": 10.572, "beta": 92.89}, "sites": [["La", "4i", 0.1459, 0, 0.1255], ["N", "4i", 0.4172, 0, 0.0256], ["I", "4i", 0.1665, 0, 0.6636]], "relaxed_in": "r²SCAN+rVV10", "starting_structure": "a calculated one from the Alexandria database"}, "ground_state": {"method": "r²SCAN+rVV10", "program": "dft", "energy_above_hull_meV_per_atom": 37, "magnetic_order": "none"}, "notes_on_the_results": {"notes": ["Every transition is moved up by 0.46 eV, which makes the least direct gap 1.41 eV, as in HSE06. The band gap in HSE06 is 1.28 eV, and without phonons nothing is absorbed between the two.", "The transition across r²SCAN+rVV10's least direct gap, at the zone-boundary point k = (1, 0, 0), is forbidden or nearly so: its Kane energy 2|p|²/m is under 0.01 eV. The first transition at that point whose mean Kane energy is 1 eV or more lies 1.65 eV higher.", "Direct absorption that is under 1 per μm, but can still matter in a thick piece, begins at the least direct gap of 1.41 eV.", "Some polarisation reaches 1 per μm at 1.72 eV, and at 2.92 eV all of them do, a spread of 1.21 eV. The first polarisation lies along b and the last at 3° from c, 90° apart.", "Up to 8 eV, the mean ε₂, smoothed by 0.1 eV, has 5 peaks, of which the lowest in energy and the most prominent are 1.5 at 2.1 eV, 5.2 at 3.6 eV, 6.7 at 4.7 eV and 6.0 at 5.6 eV.", "Light of 589 nm lies above the direct gap, so the index there is the real part of a complex one, which we haven't tested and which can change fast with the wavelength. The mean index doesn't rise from 656 nm to 486, where it is 2.86 and 2.81, so it has no Abbe number.", "Sunlight (AM1.5G) offers 36.3 mA/cm² above the band gap of 1.28 eV, of which a film 500 nm thick on a mirror, with no reflection at its front, absorbs 23.9 by direct transitions. With only the radiative loss of a perfect absorber with that gap, a film's efficiency would be 21.4%.", "The remaining notes are on the crystal's structure and ground state.", "At its size, the gap in r²SCAN+rVV10 is typically 20 to 40% too narrow, by our tests, and can be under half the real one."]}, "run_times": {"this_property": ["HSE06 single point with band energies (6 atoms, 98 k-points, bands at 5 k-points): 15 s on 16 vCPUs (AMD EPYC).", "r²SCAN+rVV10 single point with independent-particle optics (6 atoms, 225 k-points, 87 bands, k·p interpolation between the k-points): 70 s on 4 vCPUs (Intel Xeon).", "r²SCAN+rVV10 single point with independent-particle optics (6 atoms, 225 k-points, 1 k-point for the optics, 34 empty bands): 31 s on 4 vCPUs (Intel Xeon).", "Together these used 11 vCPU-minutes."]}}